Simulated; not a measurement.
{"formula": "BaSrAg", "space_group": "I4mm", "property": "electric field gradients and quadrupole couplings", "method": {"name": "r²SCAN", "program": "dft", "known_error": "These runs use the DFT code's usual PAW data, as the ground state did."}, "notes": ["The gradients are for atoms at rest. Vzz is the tensor's principal value of largest size. A coupling is the size of eQVzz/h, for the isotope's tabulated quadrupole moment Q (Stone, IAEA, INDC(NDS)-0833, 2021).", "The gradients are those of the magnetic state, whose order, uneven filling of the orbitals or slight distortion can give a site a gradient or an asymmetry that the structure's symmetry forbids. Where it makes a site's atoms differ, the largest is given. An NQR line leaves out the hyperfine field of that order, which would split it."], "caution": "Some of these results are doubtful; see the notes after them.", "values": {"sites": {"Ba": {"Vzz_1e21_V_per_m2": -4.03, "asymmetry": 0.0, "Vzz_axis": "along c (towards a neighbouring Sr)", "isotope": "137Ba", "quadrupole_coupling_size_MHz": 23.0, "highest_NQR_line_MHz": 11.5}, "Sr": {"Vzz_1e21_V_per_m2": 1.09, "asymmetry": 0.0, "isotope": "87Sr", "quadrupole_coupling_size_MHz": 8.03, "highest_NQR_line_MHz": 1.34}, "Ag": {"Vzz_1e21_V_per_m2": 2.02, "asymmetry": 0.0}}}, "structure": {"cell": {"a": 4.056, "c": 14.872}, "sites": [["Ba", "2a", 0, 0, 0], ["Sr", "2a", 0, 0, 0.2581], ["Ag", "2a", 0, 0, 0.6378]], "relaxed_in": "r²SCAN", "starting_structure": "a calculated one from the Alexandria database"}, "ground_state": {"method": "r²SCAN", "program": "dft", "energy_above_hull_meV_per_atom": null, "magnetic_order": "ferromagnetic", "kind_of_order_is_decided_in_this_method": false}, "notes_on_the_results": {"notes": ["At Sr and Ag, a coarser mesh of k-points may change the gradient by up to a quarter, or by 0.04 × 10²¹ V/m² where it is small.", "The remaining notes are on the crystal's structure and ground state.", "The magnetic order is undecided, since no order with opposed spins was tried. DFT often gives a metal weak moments that the real one lacks, so this one's may not be real.", "We don't give the energy above the hull, which is in doubt."]}, "run_times": {"this_property": ["r²SCAN single point with electric field gradients (3 atoms, 8,000 k-points, spin-polarised): 4.6 min on 4 vCPUs (Intel Xeon).", "r²SCAN single point with electric field gradients on a coarser k-mesh as a check (3 atoms, 3,200 k-points, spin-polarised): 2.5 min on 4 vCPUs (Intel Xeon).", "Together these used 29 vCPU-minutes."]}}